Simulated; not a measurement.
{"title": "The residual resistivity of CuAl2 (θ phase) with Ga on sites of Al, 6.2 for each 100 of all its sites, which is 9% of its Al sites", "composition, at.%": {"Cu": 33.3, "Al": 60.5, "Ga": 6.2}, "the perfect crystal": "CuAl2 (θ phase), I4/mcm (140)", "series": ["The residual resistivity of CuAl2 (θ phase) with Ga on sites of Al", "The residual resistivity of CuAl2 (θ phase) with defects, about 6 for each 100 of all the crystal's sites", "The residual resistivity of aluminides with Ga on sites of Al, about 6 for each 100 of all the crystal's sites"], "method": "The Kubo–Greenwood formula, summed by our own script on the levels and velocities of plane-wave PAW DFT in VASP 6.6.1, in r²SCAN, PBEsol and LDA, all on structures that PBEsol relaxed at 400 eV on 2×2×2 k-points. Each method has one self-consistent run on each cell, on 8 other inequivalent k-points, at 400 eV, with a Gaussian smearing of 0.1 eV and the PBE PAW datasets Al, Cu and Ga. The runs have no spin, and no moments were tried. A periodic cell conducts perfectly by itself, so each one's conductivity, as a mean over directions, was summed with an added scattering rate η of 0.1 to 0.5 eV (a Lorentzian's half width), and fitted to 1/(ρ + aη) + cη. The result is the cells' mean ρ, and the extrapolation is our own. The atoms are at rest, so it leaves out phonons, as well as grain boundaries, surfaces, spin–orbit coupling and localisation beyond the cell.", "structures found by": "Three supercells of different shapes each had 70 Cu and 140 Al sites. In each, 13 random Al atoms were replaced by Ga. Each cell was shaken and relaxed on the learned potential PET-MAD, and PBEsol then relaxed its atoms and its cell. The disorder is frozen in, and wasn't annealed. We didn't calculate whether the crystal would hold so much, or would hold it in this form, so a real film may instead have other defects, clusters or a second phase.", "our tests": "We compared about 680 of our results with about 3 defects for each 100 sites, in PBEsol, with the dilute limit by another method and program, which they needn't match exactly. In hosts with ample carriers, about 530 defects with no spin gave a median of 0.99 times that limit, with four fifths between 0.78 and 1.22 times, and all between 0.3 and 2.5. Another 70 weak scatterers, whose limit is under 5 µΩ·cm, gave 0.8 to 2.3 times, and 34 that were run with spin 0.2 to 1.9. In semimetals and other hosts with few carriers, 46 gave 0.1 to 3.3 times. That leaves out the cases that we call unresolved and ten whose guests lay in another place, and no larger amount was compared. The functionals share these errors, so their spread is no bound on them.", "lab check": "This method narrowly passed its lab check on crystals. r²SCAN (or PBEsol, for three with moments) was off by a factor of 1.32 on average, where our limit for passing is 1.35, against the measured residual resistivities of 21 crystals with 2 to 26% of vacancies or solutes. It gave 0.6 to 1.3 times the measured value, but 3.5 times for one nitride whose perfect crystal is unstable. It put in the right order all ten pairs that differ only in amount, and whose measured values differ by over 20%. None had interstitials or exchanged atoms, and none was of NiAl, TiN, Ru, Mo, Rh or Ir.", "doubts": ["The perfect crystal should give zero, but gives 0.77 µΩ·cm in r²SCAN, 0.72 µΩ·cm in PBEsol and 0.66 µΩ·cm in LDA, as the fit can take low transitions between a crystal's own bands for scattering. This value may be too high by about as much.", "Some of these results are doubtful; see the notes after them."], "the methods' range, as % of their mean": 26, "each element's rough share of the states at the Fermi level within the atoms' spheres, in r²SCAN, %": {"Cu": 51, "Al": 38, "Ga": 10}, "the first cell": {"vectors, Å": [[-12.02, -6.003, 4.77], [-6.053, 12.045, -4.828], [-3.041, -9.032, -12.047]], "atoms, Å": [["Al", -17.13, -2.03, -9.69], ["Al", -16.05, -5.05, -9.7], ["Al", -17.14, -3.94, -7.27], ["Al", -14.14, 0.97, -12.09], ["Al", -13.05, -2.03, -12.1], ["Al", -14.15, -0.93, -9.68], ["Al", -5.08, -8.06, -9.64], ["Al", -10.04, -0.96, -12.05], ["Al", -11.13, 2.06, -12.08], ["Al", -14.12, -5.06, -7.27], ["Al", -13.0, -9.97, -4.87], ["Al", -13.01, -8.07, -7.27], ["Al", -14.1, -6.97, -4.85], ["Al", -11.12, -2.05, -9.66], ["Al", -10.01, -6.97, -7.27], ["Al", -10.0, -5.07, -9.64], ["Al", -11.1, -3.96, -7.25], ["Al", -8.12, 0.96, -12.04], ["Al", -7.01, -3.96, -9.65], ["Al", -7.04, -2.05, -12.05], ["Al", -8.11, -0.96, -9.64], ["Al", -8.09, -5.06, -7.24], ["Al", -13.04, 2.06, -9.7], ["Al", -6.99, -8.07, -7.25], ["Al", -8.07, -6.99, -4.84], ["Al", -5.1, -2.05, -9.64], ["Al", -3.98, -6.97, -7.25], ["Al", -4.0, -5.06, -9.65], ["Al", -5.09, -3.96, -7.24], ["Al", -11.09, -8.06, -4.85], ["Al", -16.06, -0.96, -7.28], ["Al", -16.06, 0.98, -9.69], ["Al", -17.13, 2.07, -7.28], ["Al", -14.15, 0.94, -7.27], ["Al", -13.03, -2.03, -7.27], ["Al", -14.13, -0.93, -4.87], ["Al", -11.11, 3.98, -9.68], ["Al", -10.03, -0.96, -7.26], ["Al", -10.03, 0.96, -9.66], ["Al", -2.07, -5.06, -7.23], ["Al", -7.02, 2.06, -9.64], ["Al", -19.05, -2.03, -7.29], ["Al", -8.12, 5.08, -9.66], ["Al", -11.11, -2.05, -4.85], ["Al", -10.0, -6.98, -2.45], ["Al", -9.98, -5.08, -4.85], ["Al", -11.07, -3.97, -2.44], ["Al", -8.1, 0.97, -7.25], ["Al", -6.99, -3.98, -4.85], ["Al", -7.01, -2.05, -7.23], ["Al", -17.12, -2.03, -4.87], ["Al", -3.99, -0.95, -7.24], ["Al", -16.03, -5.04, -4.86], ["Al", -5.09, 2.06, -7.24], ["Al", -5.07, -2.05, -4.85], ["Al", -9.99, 5.1, -7.24], ["Al", -3.98, -5.06, -4.84], ["Al", -5.06, -3.96, -2.43], ["Al", -14.09, -5.04, -2.45], ["Al", -19.04, 2.08, -4.89], ["Al", -13.0, -8.06, -2.46], ["Al", -2.06, -0.97, -4.83], ["Al", -17.12, 3.98, -4.87], ["Al", -16.02, -0.93, -2.47], ["Al", -16.04, 0.98, -4.88], ["Al", -17.14, 2.09, -2.47], ["Al", -8.08, -5.07, -2.43], ["Al", -13.02, 2.05, -4.83], ["Al", -14.12, 5.07, -4.86], ["Al", -13.0, -2.04, -2.45], ["Al", -14.12, -0.92, -0.02], ["Al", -10.02, -0.96, -2.42], ["Al", -10.01, 0.95, -4.85], ["Al", -11.09, 2.05, -2.42], ["Al", -8.09, 7.01, -7.25], ["Al", -7.01, 3.99, -7.26], ["Al", -8.1, 5.09, -4.84], ["Al", -11.09, -2.05, -0.02], ["Al", -16.02, 5.09, -2.46], ["Al", -9.97, -5.06, -0.03], ["Al", -11.07, -3.95, 2.38], ["Al", -8.08, 0.97, -2.41], ["Al", -6.98, -3.97, -0.01], ["Al", -8.08, -0.95, -0.04], ["Al", -5.07, 3.99, -4.83], ["Al", -3.95, -0.93, -2.43], ["Al", -3.97, 0.95, -4.83], ["Al", -5.07, 2.06, -2.42], ["Al", -2.05, 0.97, -2.42], ["Al", -7.01, 8.08, -4.85], ["Al", -0.97, -2.04, -2.42], ["Al", -2.04, -0.96, 0.0], ["Al", -14.11, 6.99, -2.44], ["Al", -13.02, 2.06, -0.04], ["Al", -13.01, 3.98, -2.43], ["Al", -17.15, -3.95, -12.09], ["Al", -5.06, -2.05, -0.01], ["Al", -10.01, 5.07, -2.44], ["Al", -10.02, 7.0, -4.84], ["Al", -11.11, 8.09, -2.45], ["Al", -14.14, -5.06, -12.07], ["Al", -13.03, -9.97, -9.68], ["Al", -10.01, 0.96, -0.03], ["Al", -14.12, -6.97, -9.69], ["Al", -8.11, 6.97, -2.43], ["Al", -7.0, 3.99, -2.43], ["Al", -11.14, -3.94, -12.07], ["Al", -17.11, 3.99, -0.06], ["Al", -3.99, 5.07, -2.41], ["Al", -16.04, 0.99, -0.04], ["Al", -8.13, -0.95, -14.46], ["Al", -11.11, -8.06, -9.68], ["Al", -16.05, -0.94, -12.09], ["Al", -10.02, -11.07, -9.68], ["Al", -11.09, -9.98, -7.27], ["Al", -8.11, -5.06, -12.06], ["Al", -7.0, -9.97, -9.66], ["Al", -3.95, 0.94, -0.02], ["Al", -8.08, -6.99, -9.64], ["Al", -17.14, -8.05, -9.67], ["Al", -4.0, -6.98, -12.05], ["Al", -13.0, -2.03, 2.38], ["Al", -5.11, -3.97, -12.04], ["Al", -14.11, -11.07, -7.27], ["Al", -19.03, -3.93, -9.69], ["Al", -19.06, -2.04, -12.1], ["Al", -20.16, -0.93, -9.7], ["Cu", -18.11, -6.0, -8.48], ["Cu", -6.07, 0.0, -10.84], ["Cu", -15.09, -2.99, -10.88], ["Cu", -15.08, -3.01, -8.48], ["Cu", -12.09, 0.01, -13.29], ["Cu", -12.08, 0.0, -10.88], ["Cu", -15.07, -9.02, -6.07], ["Cu", -15.06, -9.01, -3.67], ["Cu", -12.07, -6.01, -8.47], ["Cu", -12.06, -6.02, -6.06], ["Cu", -9.08, -3.02, -10.85], ["Cu", -9.06, -3.01, -8.44], ["Cu", -9.04, -9.02, -6.06], ["Cu", -15.08, 3.01, -8.48], ["Cu", -6.04, -6.01, -8.44], ["Cu", -6.03, -6.02, -6.04], ["Cu", -18.1, 0.02, -8.49], ["Cu", -18.09, 0.02, -6.08], ["Cu", -15.08, -3.01, -6.07], ["Cu", -15.06, -2.98, -3.66], ["Cu", -12.09, 0.01, -8.47], ["Cu", -12.07, 0.01, -6.06], ["Cu", -9.07, 3.01, -10.86], ["Cu", -9.07, 3.03, -8.45], ["Cu", -12.04, -6.01, -3.66], ["Cu", -12.03, -6.01, -1.25], ["Cu", -9.06, -3.01, -6.04], ["Cu", -9.05, -3.01, -3.64], ["Cu", -6.06, 0.0, -8.44], ["Cu", -6.03, 0.01, -6.03], ["Cu", -6.01, -6.02, -3.63], ["Cu", -12.06, 6.03, -6.05], ["Cu", -3.02, -3.01, -6.04], ["Cu", -3.02, -3.0, -3.63], ["Cu", -6.05, 6.03, -8.45], ["Cu", -6.04, 6.03, -6.04], ["Cu", -15.06, 3.01, -6.07], ["Cu", -15.07, 3.03, -3.66], ["Cu", -15.06, -2.98, -1.26], ["Cu", -3.03, 3.01, -3.62], ["Cu", -12.05, 0.0, -3.65], ["Cu", -12.06, 0.0, -1.23], ["Cu", -9.06, 3.02, -6.04], ["Cu", -9.04, 3.0, -3.64], ["Cu", -12.02, -6.01, 1.16], ["Cu", -12.02, -6.0, 3.57], ["Cu", -9.04, -3.01, -1.24], ["Cu", -9.03, -3.0, 1.17], ["Cu", -6.03, 0.01, -3.63], ["Cu", -6.01, 0.0, -1.23], ["Cu", -9.07, 9.05, -6.04], ["Cu", -9.05, 9.04, -3.64], ["Cu", -15.07, 3.03, -1.25], ["Cu", -18.11, -6.0, -10.89], ["Cu", -12.07, 6.03, -3.64], ["Cu", -12.05, 6.03, -1.24], ["Cu", -12.06, 0.01, 1.17], ["Cu", -15.07, -9.02, -8.47], ["Cu", -9.05, 3.03, -1.23], ["Cu", -12.07, -6.01, -10.87], ["Cu", -6.05, 6.04, -3.63], ["Cu", -9.08, -3.0, -13.26], ["Cu", -12.06, -12.02, -8.47], ["Cu", -12.05, -12.03, -6.07], ["Cu", -9.06, -9.03, -10.88], ["Cu", -9.05, -9.02, -8.47], ["Cu", -3.03, 3.01, -1.21], ["Cu", -6.06, -6.02, -10.85], ["Cu", -9.08, 3.02, -15.67], ["Cu", -9.07, 3.02, -13.27], ["Ga", -16.01, -6.93, -7.27], ["Ga", -13.0, -3.93, -9.68], ["Ga", -10.01, 0.93, -14.47], ["Ga", -12.99, -3.93, -4.87], ["Ga", -11.14, 2.08, -7.27], ["Ga", -8.12, -0.93, -4.83], ["Ga", -13.01, 3.96, -7.28], ["Ga", -14.14, 0.94, -2.44], ["Ga", -12.97, -3.92, -0.05], ["Ga", -11.12, 3.95, -4.81], ["Ga", -6.95, 2.11, -4.84], ["Ga", -6.96, -2.09, -2.43], ["Ga", -6.95, 2.1, -0.03]]}, "notes_on_the_results": {"doubts": ["In r²SCAN, PBEsol and LDA a higher range of η moves the value by over 20%."]}, "run_times": ["relaxations with the learned potential PET-MAD, and not DFT, 4 runs (210 atoms): 17 to 43 s each on 4 vCPUs (AMD EPYC, Intel Xeon).", "PBEsol relaxation, in VASP, 4 runs (210 atoms): 405 to 1,937 s each on 32 vCPUs (AMD EPYC, Intel Xeon).", "r²SCAN single point with optical matrix elements, in VASP, 6 runs (210 atoms): 1,344 to 3,543 s each on 32 vCPUs (AMD EPYC, Intel Xeon).", "PBEsol single point with optical matrix elements, in VASP, 6 runs (210 atoms): 1,120 to 2,219 s each on 32 vCPUs (AMD EPYC, Intel Xeon).", "LDA single point with optical matrix elements, in VASP, 6 runs (210 atoms): 921 to 2,528 s each on 32 vCPUs (AMD EPYC, Intel Xeon)."]}